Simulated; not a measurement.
{"formula": "SrCu2ZnGa", "space_group": "Imm2", "property": "electric field gradients and quadrupole couplings", "method": {"name": "r²SCAN", "program": "dft", "known_error": "In our tests on 74 crystals, 83 quadrupole couplings of various elements lay typically 10% from the measured ones, and within 25% four times in five, though small ones can be far off."}, "notes": ["The gradients are for atoms at rest. Vzz is the tensor's principal value of largest size. A coupling is the size of eQVzz/h, for the isotope's tabulated quadrupole moment Q (Stone, IAEA, INDC(NDS)-0833, 2021). A site's number counts its element's sites in the structure's order."], "caution": "Some of these results are doubtful; see the notes after them.", "values": {"sites": {"Sr": {"Vzz_1e21_V_per_m2": -0.7, "asymmetry": 0.65, "isotope": "87Sr", "quadrupole_coupling_size_MHz": 5.13, "highest_NQR_line_MHz": 0.826}, "Cu1": {"Vzz_1e21_V_per_m2": 1.44, "asymmetry": 0.69, "Vzz_axis": "along b", "isotope": "63Cu", "quadrupole_coupling_size_MHz": 7.65, "highest_NQR_line_MHz": 4.12}, "Cu2": {"Vzz_1e21_V_per_m2": 3.15, "asymmetry": 0.57, "Vzz_axis": "along c", "isotope": "63Cu", "quadrupole_coupling_size_MHz": 16.8, "highest_NQR_line_MHz": 8.83}, "Zn": {"Vzz_1e21_V_per_m2": 2.78, "asymmetry": 0.11, "isotope": "67Zn", "quadrupole_coupling_size_MHz": 8.2, "highest_NQR_line_MHz": 2.45}, "Ga": {"Vzz_1e21_V_per_m2": -2.24, "asymmetry": 0.76, "isotope": "69Ga", "quadrupole_coupling_size_MHz": 9.28, "highest_NQR_line_MHz": 5.06}}}, "structure": {"cell": {"a": 4.239, "b": 4.322, "c": 10.241}, "sites": [["Sr", "2a", 0, 0, 0], ["Cu", "2a", 0, 0, 0.3748], ["Cu", "2b", 0, 0.5, 0.2538], ["Zn", "2a", 0, 0, 0.6223], ["Ga", "2b", 0, 0.5, 0.7556]], "relaxed_in": "r²SCAN", "starting_structure": "a calculated one from the Alexandria database"}, "ground_state": {"method": "r²SCAN", "program": "dft", "energy_above_hull_meV_per_atom": 92, "magnetic_order": "none"}, "notes_on_the_results": {"notes": ["By Löwdin's projections, Cu1's d orbitals hold 9.75 electrons, and dxy + dx²−y² − (dxz + dyz)/2 − dz² is −0.03, with z along the axis of Vzz; Cu2's d orbitals hold 9.78 electrons, and dxy + dx²−y² − (dxz + dyz)/2 − dz² is −0.01, with z along the axis of Vzz. These counts move charge from anions to cations, so they compare only between sites with like neighbours, and to about 0.03 electron. A positive imbalance makes Vzz more positive, but uneven p orbitals, which aren't counted, often outweigh it.", "At Sr, Zn and Ga, a coarser mesh of k-points may change the gradient by up to a quarter, or by 0.04 × 10²¹ V/m² where it is small."]}, "run_times": {"this_property": ["r²SCAN single point with electric field gradients (5 atoms, 4,320 k-points): 28 s on 16 vCPUs (AMD EPYC).", "r²SCAN single point with electric field gradients (5 atoms, 2,025 k-points): 48 s on 4 vCPUs (AMD EPYC).", "r²SCAN single point (5 atoms, 960 k-points): 35 s on 4 vCPUs (AMD EPYC).", "Together these used 13 vCPU-minutes."]}}